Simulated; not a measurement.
{"formula": "Cs4AuBr3", "space_group": "Cmmm", "property": "refractive index and optical absorption", "method": {"name": "r²SCAN+rVV10 by independent particles, moved to HSE06's gap, without excitons, local fields, phonons or spin–orbit coupling", "program": "dft", "known_error": "In our tests on 54 crystals with direct gaps over 1.2 eV, it missed the refractive index measured below the gap by 3% on average, while Abbe numbers were about a quarter too high, and absorption near the edge was often only half the measured."}, "notes": ["The onsets share the error of HSE06's gap. In our tests on 150 semiconductors to which it gave 1 to 4 eV, HSE06 missed the measured gap by 0.3 eV on average, and was up to about 1 eV too narrow in ionic ones.", "Coordinates of k are in the reciprocal axes of the conventional cell.", "The remaining notes are on the crystal's structure and ground state.", "In our tests on compounds of Rh, Ir, Pd, Pt or Au with oxygen or a halogen, the gap in r²SCAN+rVV10 was typically 30 to 50% narrower than HSE06's, which may itself be too wide."], "caution": "Some of these results are doubtful; see the notes after them.", "values": {"refractive_index_at_long_wavelengths": 1.75, "electronic_permittivity": 3.07, "refractive_index_at_589_nm": 1.81, "birefringence_at_long_wavelengths": 0.002, "birefringence_at_589_nm": 0.005, "abbe_number": 18, "onset_of_direct_absorption_at_1_per_μm_eV": 4.1, "onset_above_band_gap_eV": 0.14, "onset_of_direct_absorption_at_10_per_μm_eV": 4.12, "direct_absorption_at_589_nm_per_μm": 0, "efficiency_of_an_ideal_solar_cell_0.5_μm_thick_by_direct_absorption_percent": 0.0}, "structure": {"cell": {"a": 10.208, "b": 14.406, "c": 5.086}, "sites": [["Cs", "4g", 0.2505, 0, 0], ["Cs", "4j", 0, 0.2506, 0.5], ["Au", "2c", 0.5, 0, 0.5], ["Br", "2d", 0, 0, 0.5], ["Br", "4e", 0.25, 0.25, 0]], "relaxed_in": "r²SCAN+rVV10", "starting_structure": "a calculated one from the Alexandria database"}, "ground_state": {"method": "r²SCAN+rVV10", "program": "dft", "energy_above_hull_meV_per_atom": 60, "magnetic_order": "none"}, "notes_on_the_results": {"notes": ["Every transition is moved up by 0.32 eV, which makes the least direct gap 4.10 eV, as in HSE06. The band gap in HSE06 is 3.96 eV, and without phonons nothing is absorbed between the two.", "The transition across r²SCAN+rVV10's least direct gap, at the zone-boundary point k = (0.5, 0.5, 0.5), is allowed: its Kane energy 2|p|²/m is 1.93 eV, as a mean over polarisations (0.00 along a, 0.00 along b and 5.8 along c).", "The polarisations' onsets lie close together: their spread, from where one reaches 1 per μm to where all do, is 0.05 eV.", "Up to 11 eV, the mean ε₂, smoothed by 0.1 eV, has peaks of 3.7 at 4.8 eV, 2.6 at 5.7 eV, 2.5 at 8.1 eV and 2.4 at 9.6 eV.", "Spin–orbit coupling, which is left out, narrows the least direct gap by 0.06 eV, and may move the onsets by as much."]}, "run_times": {"this_property": ["HSE06 single point (8 atoms, 16 k-points): 11 s on 16 vCPUs (Intel Xeon).", "r²SCAN+rVV10 single point with independent-particle optics (8 atoms, 54 k-points, 100 bands, k·p interpolation between the k-points): 66 s on 4 vCPUs (Intel Xeon).", "r²SCAN+rVV10 single point with independent-particle optics (8 atoms, 54 k-points, 1 k-point for the optics, 28 empty bands): 34 s on 4 vCPUs (Intel Xeon).", "Together these used 9.6 vCPU-minutes."]}}